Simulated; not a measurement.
{"guest": "Sn", "face": "tetragonal MoSi₂(110)", "about": "Sn in place of Mo, from the face inwards. That bears on whether it gathers at the face of a growing film of MoSi2, or is buried in it. The face was cut from the crystal with a = 3.22, c = 7.87 Å, with Mo and Si outermost.", "method": "Plane-wave PAW DFT in VASP 6.6.1, with its usual datasets at 450 eV. rev-vdW-DF2 made the structures, from the proposals of the learned potential PET-MAD. RPBE, BEEF-vdW and r²SCAN+rVV10 are single points on those, with all lengths scaled to each one's own lattice. The face is an ideal one, in a small cell with no other defect, and energies are electronic unless they say otherwise. The slab is Mo18Si36, 11.4 Å thick with its lowest 18 atoms held, in a cell of 0.54 nm² by 24.9 Å. Its k-mesh is 3×3 for structures and 5×5 for energies, which are extrapolated from a Gaussian smearing of 0.2 eV, and have a dipole correction. The slab's runs have no spin, and each state was tested for a magnet from one start in rev-vdW-DF2. Against rev-vdW-DF2's, lengths are +0.5% in RPBE, +0.0% in BEEF-vdW, -0.5% in r²SCAN+rVV10. The guest is counted from solid α-Sn, and the atom that it replaces from solid Mo, which needn't be in equilibrium with this compound.", "search": "One Mo atom was replaced in each of 3 of its planes. At each site, PET-MAD relaxed 32 starts up to 1.5 Å off the site, and DFT the lowest one or two that stayed within 2.4 Å of it and left the other atoms on theirs. Any structure in which whole planes of the film had slid was set aside, even if lower, since these values are for the unfaulted film. The guest may be lower between the atoms, on top of the face, or where a neighbour has filled the site, none of which is sought here, and nor is any barrier.", "known_errors": ["Our check against measurements, mostly quoted ones, had only lone atoms in pure metals, with no halogen and only two on a lattice site. It added the interstitials' zero-point energies. For the deepest H's energy against the enthalpy of solution in the bulk, in 14 cases (H), rev-vdW-DF2 was off by a mean 0.11 eV (24% of their mean size), and by 21% in the changes between them, which met our mark. The first figure is 42% in RPBE, 52% in BEEF-vdW and 23% in r²SCAN+rVV10. For the face's state against the deepest, beside the enthalpy of segregation, in 15 cases (C, S, Si and H), rev-vdW-DF2 was off by a mean 0.29 eV (23% of their mean size), and by 56% in the changes between them, which missed our mark. The first figure is 25% in RPBE, 25% in BEEF-vdW and 30% in r²SCAN+rVV10. Those on a lattice site were off by 0.70 eV (50%) and 0.75 eV (79%), against measurements that we had marked beforehand as weak.", "In random samples, the differences between a case's states and tops moved by a mean 0.01 eV (1% of their mean size) and at most 0.10 eV, in 174 cases, with two more k-points each way in rev-vdW-DF2. Lone atoms' formation energies then moved by a mean 0.01 eV (1% of their mean size) and at most 0.14 eV, in 171 cases. The Bader charges' grid wasn't tested.", "Our DFT code, a second code with its own datasets, differed on the energies between states and tops by a mean 0.02 eV (1% of their mean size) and at most 0.14 eV, in 122 cases, and in r²SCAN+rVV10 by a mean 0.02 eV (1% of their mean size) and at most 0.15 eV, in 122 cases. It didn't repeat the formation energies.", "On lattice sites, a larger slab moved those differences in rev-vdW-DF2 by a mean 0.11 eV (13% of their mean size) and at most 0.53 eV, in 18 cases, and the formation energies by a mean 0.09 eV (5% of their mean size) and at most 0.59 eV, in 20 cases.", "Between the atoms, a larger slab moved those differences in rev-vdW-DF2 by a mean 0.08 eV (4% of their mean size) and at most 0.37 eV, in 9 cases, and the formation energies by a mean 0.05 eV (4% of their mean size) and at most 0.20 eV, in 9 cases.", "With three times the starts, on the same potential, 1 of 119 states and 1 of 15 tops were new or over 0.05 eV lower."], "sites": [{"site_under_the_outermost_atoms_Å": 0.1, "the_guest_lies": "beside or over the vacancy, rather than in it", "formation_energy_eV": {"rev-vdW-DF2": 1.24, "RPBE": 1.45, "BEEF-vdW": 1.42, "r²SCAN+rVV10": 1.69, "range": "0.45 eV, 31% of their mean size", "signs": "agree"}, "energy_over_that_at_4.6_Å_eV": {"rev-vdW-DF2": -4.2, "RPBE": -4.17, "BEEF-vdW": -4.33, "r²SCAN+rVV10": -4.39, "range": "0.22 eV, 5% of their mean size", "signs": "agree"}, "in_rev-vdW-DF2": {"move_off_the_site_Å": 2.01, "height_over_the_clean_face's_outermost_atoms_Å": 1.73, "nearest_neighbours_Å": {"Si": [2.69, 2.81, 2.81]}, "bader_charge_e": 0.28, "largest_move_of_a_film_atom_Å": 0.46, "it_and_its_neighbours_Å": "Sn 0.00 0.00 1.73; Si 1.12 -1.94 0.24; Si 2.05 0.76 -0.03; Si -1.68 -1.40 -0.03"}}, {"site_under_the_outermost_atoms_Å": 2.3, "the_guest_lies": "in the site", "formation_energy_eV": {"rev-vdW-DF2": 4.38, "RPBE": 4.63, "BEEF-vdW": 4.77, "r²SCAN+rVV10": 5.1, "range": "0.72 eV, 15% of their mean size", "signs": "agree"}, "energy_over_that_at_4.6_Å_eV": {"rev-vdW-DF2": -1.06, "RPBE": -1.0, "BEEF-vdW": -0.98, "r²SCAN+rVV10": -0.98, "range": "0.08 eV, 8% of their mean size", "signs": "agree"}, "in_rev-vdW-DF2": {"move_off_the_site_Å": 0.66, "height_over_the_clean_face's_outermost_atoms_Å": -1.65, "nearest_neighbours_Å": {"Si": [2.75, 2.75, 2.78, 2.78, 2.78, 2.78, 2.82, 2.82, 3.17, 3.17], "Mo": [2.8, 2.8]}, "bader_charge_e": 0.32, "largest_move_of_a_film_atom_Å": 0.81, "it_and_its_neighbours_Å": "Sn 0.00 0.00 -1.65; Si 1.35 -2.34 -2.20; Si -1.35 2.34 -2.20; Si 2.71 0.06 -2.25; Si -1.41 -2.32 -2.25; Si 1.41 2.32 -2.25; Si -2.71 -0.06 -2.25; Mo 2.01 1.16 -0.07; Mo -2.01 -1.16 -0.07; Si -0.70 1.22 0.80; Si 0.70 -1.22 0.80; Si -0.63 1.09 -4.55; Si 0.63 -1.09 -4.55"}}, {"site_under_the_outermost_atoms_Å": 4.6, "the_guest_lies": "in the site", "formation_energy_eV": {"rev-vdW-DF2": 5.44, "RPBE": 5.62, "BEEF-vdW": 5.75, "r²SCAN+rVV10": 6.08, "range": "0.64 eV, 11% of their mean size", "signs": "agree"}, "in_rev-vdW-DF2": {"move_off_the_site_Å": 0.31, "height_over_the_clean_face's_outermost_atoms_Å": -4.25, "nearest_neighbours_Å": {"Si": [2.73, 2.73, 2.73, 2.73, 2.73, 2.73, 2.74, 2.74, 2.95, 2.95], "Mo": [3.01, 3.01]}, "bader_charge_e": 0.34, "largest_move_of_a_film_atom_Å": 0.39, "it_and_its_neighbours_Å": "Sn 0.00 0.00 -4.25; Si -1.36 2.35 -4.48; Si 1.36 -2.35 -4.48; Si -2.72 -0.05 -4.51; Si -1.40 -2.33 -4.51; Si 1.40 2.33 -4.51; Si 2.72 0.05 -4.51; Si -0.69 1.19 -1.88; Si 0.69 -1.19 -1.88; Si -0.65 1.12 -6.90; Si 0.65 -1.12 -6.90; Mo 1.94 1.12 -2.25; Mo -1.94 -1.12 -2.25"}}], "run_times": ["rev-vdW-DF2 single points on a crystal at several volumes in VASP, 3 runs (1 to 3 atoms): 353 to 444 s each on 16 vCPUs (AMD EPYC).", "RPBE single points on a crystal at several volumes in VASP, 3 runs (1 to 3 atoms): 25 to 72 s each on 16 vCPUs (AMD EPYC, Intel Xeon).", "BEEF-vdW single points on a crystal at several volumes in VASP, 3 runs (1 to 3 atoms): 406 to 454 s each on 16 vCPUs (AMD EPYC, Intel Xeon).", "r²SCAN+rVV10 single points on a crystal at several volumes in VASP, 3 runs (1 to 3 atoms): 94 to 568 s each on 16 vCPUs (AMD EPYC).", "a search with the learned potential PET-MAD, 4 runs (54 atoms): 49 to 63 s each on 16 vCPUs (AMD EPYC).", "rev-vdW-DF2 relaxation of a slab in VASP, with the learned potential PET-MAD choosing the steps, 6 runs (54 atoms): 353 to 848 s each on 16 vCPUs (AMD EPYC, Intel Xeon).", "rev-vdW-DF2 single point on a slab in VASP, with Bader's charges by critic2, 4 runs (54 atoms): 416 to 588 s each on 16 vCPUs (AMD EPYC).", "RPBE, BEEF-vdW and r²SCAN+rVV10 single points on a slab in VASP, 4 runs (54 atoms): 1,648 to 2,159 s each on 16 vCPUs (AMD EPYC, Intel Xeon).", "rev-vdW-DF2 test for spin in VASP, 4 runs (54 atoms): 4,059 to 7,061 s each on 16 vCPUs (AMD EPYC, Intel Xeon)."]}